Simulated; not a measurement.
{"material": "amorphous Al₀.₆Si₀.₄O₁.₇ on InGaP₂", "family": "amorphous insulators on silicon, germanium and other cubic channels", "design": {"channel": "InGaP2", "host": "Al", "guest": "Si", "share": 0.4, "nitrogen": 0}, "what": "band alignment of amorphous Al₀.₆Si₀.₄O₁.₇ and InGaP₂(001), as the mean of 10 stacks", "method": "A stack is periodic, with two abrupt interfaces on InGaP₂(001), and has no native oxide, interlayer, hydrogen or fixed charge. Both of the channel's faces end in Ga and In. The insulator has just enough extra anions to take the electrons of the faces' cut bonds. The channel is an unstrained, ordered cell of eight atoms, and not a random alloy. The insulator was melted and quenched between the faces by the learned potential PET-MAD, with every mass set to 25 u, under restraints that keep the channel whole, its back bonds free of anions, the anions apart and the film unpolarised. Then r²SCAN relaxed it for up to about eight steps at one k-point, with the channel's inner planes held, and lined up the two sides by the potentials at their atoms. The insulator's edges are medians over 6 cells of the glass alone, which PET-MAD quenched and r²SCAN relaxed. They are from PBE0 with 1/ε∞ of exact exchange, in one snapshot of PET-MAD's zero-point and 300 K vibrations. The channel's edges are HSE06's at r²SCAN's lattice, with the valence edge raised as spin–orbit coupling raises r²SCAN's. The code is our DFT code, but for the channel's lattice and spin–orbit shift and the glass's ε∞, which are VASP's. The optical permittivity is from r²SCAN in VASP.", "check_against_measurements": {"summary": "This method failed its check, against internal photoemission from one group on 12 channels and photoemission from seven groups on silicon. Between channels, a change in the insulator's conduction edge over the channel's valence edge was 0.68 eV off (root mean square), where 0.5 was allowed and predicting no change gives 0.70. A change of insulator was 0.69 eV off for electrons, against 0.64, and 0.87 for holes, against 0.92. Without silica, both were about twice as far off as predicting no change. Against internal photoemission, the conduction edges of insulators other than silica lay 0.5 eV too low on silicon, on average, and 0.5 eV too high on germanium. Barriers for holes were 0.7 eV too high on average, and Al₂O₃'s and HfO₂'s on silicon 0.9 to 2.3 eV too high. Nine of the alloy channels weren't compared, SiGe among them. The channel's gap, which the barrier for electrons subtracts, is unchecked, as are the density, the permittivity and the bonds.", "properties": {}}, "caveats": ["The potential feels no long-range field, and it sets where the ions near the interface end up, and so the interface's dipole. Melting eight pairs again in r²SCAN moved their mean barriers by up to 0.7 eV, and the standard errors leave that out.", "A stack has a gap if r²SCAN gives it over 0.3 eV at its one k-point. The others are averaged in, and the mean is unsound if they are the majority.", "By our own rule, a cell is partly crystallised if its cations' strongest Bragg peak is over half a perfect crystal's. Glassy ones have 0.15 to 0.4 of it, and some lie between.", "The hybrid's gaps of these glasses can miss those of real films by about 2 eV either way. Silica's is 9.9 eV against a measured 8.9 (Afanas'ev and Stesmans, 2000)."], "percent_of_stacks_with_a_gap": 100.0, "channel_gap_ev": 1.741, "values": {"electron_barrier_ev": 2.999, "hole_barrier_ev": 3.4, "insulator_gap_ev": 8.14, "density_g_cm3": 2.423, "optical_permittivity": 2.313}, "standard_errors_of_sampling": {"electron_barrier_ev": 0.139, "hole_barrier_ev": 0.124, "insulator_gap_ev": 0.098, "density_g_cm3": 0.053, "optical_permittivity": 0.035}, "standard_deviation_between_stacks_ev": 0.377, "with_the_glass_edges_from": {"r2scan": {"electron_barrier_ev": 2.018, "hole_barrier_ev": 1.059}, "hse06": {"electron_barrier_ev": 2.26, "hole_barrier_ev": 1.926}, "dielectric_dependent_pbe0_at_rest": {"electron_barrier_ev": 3.162, "hole_barrier_ev": 3.539}}, "partly_crystallised_but_counted_with_the_rest": {"stacks": "0 of 10", "cells_of_the_glass": "0 of 6"}, "definitions": "The barrier for holes is the channel's valence edge less the insulator's, and that for electrons is the insulator's conduction edge less the channel's. By our own rule, the glass's valence edge passes over one filled level for every 20 anions, which in oxides usually puts it 0.2 to 0.7 eV under the highest, and with nitrogen can put it further. Its conduction edge passes over up to as many empty levels that are spread over fewer than ten atoms.", "run_times": ["r²SCAN and HSE06 on the channel's crystal in our DFT code (8 atoms): 85 s on 16 vCPUs (Intel Xeon).", "melt, quench and vibrations of the glass with PET-MAD, 6 runs (116 atoms): 2,317 to 2,415 s each on 4 vCPUs (AMD EPYC).", "r²SCAN relaxation of the glass in our DFT code, 6 runs (116 atoms): 118 to 211 s each on 16 vCPUs (AMD EPYC, Intel Xeon).", "levels of the glass in our DFT code, once with HSE06 and twice with dielectric-dependent PBE0, 6 runs (116 atoms): 167 to 314 s each on 16 vCPUs (AMD EPYC, Intel Xeon).", "melt and quench of the insulator on the channel with PET-MAD, 10 runs (254 atoms): 779 to 1,832 s each on 16 vCPUs (AMD EPYC, Intel Xeon).", "r²SCAN relaxation of the stack in our DFT code, 10 runs (254 atoms): 167 to 515 s each on 16 vCPUs (AMD EPYC, Intel Xeon)."]}